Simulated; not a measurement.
{"subject": "Segregation of C to the coincidence interface of Mo(110) with Ru(0001)", "series": ["Guests at the coincidence interface of Mo(110) with Ru(0001), in which the guest changes", "C at the interfaces of Mo (bcc), in which the other material or the faces that meet changes"], "method": "Plane-wave PAW r²SCAN in our DFT code, at a cutoff of 450 eV, with no spin–orbit coupling, zero-point energy or entropy. The periodic cell has 154 sites and one guest for every 1.05 nm² of the interface, 9.5 Å from its images. Its size is fixed, and its second interface, whose atoms are held, is 13.3 Å away across the Mo. The learned potential PET-MAD proposed forms at the interface from 84 starts. r²SCAN relaxed 7 of those forms, mostly the likeliest to be lowest. The perfect crystal, in a cell of 128 sites, was searched likewise. The starts had the guest both on sites and in holes, and an atom that it replaces goes to the perfect crystal. A guest beside a vacancy wasn't tried, and a large one may lie lower there. Nor was it tried on the sites of the Ru or inside that, where it may lie lower. Relaxations ran to 0.015 eV/Å, looser than the program's default, on 4 k-points with a Gaussian smearing of 0.25 eV. Each energy is a single point on 24 k-points, at a smearing of 0.15 eV, with a search for lower electronic states, extrapolated to no smearing. In those the program solves a few k-points and interpolates to the rest, which isn't its default, and the search's trials take a coarser mesh. The other cells' meshes are about as dense. The other methods are such single points on r²SCAN's lowest structures, scaled to their own volume of Mo: PBEsol (390 eV, lengths × 0.9932) and RPBE (390 eV, lengths × 1.008). Neighbours are an element's atoms up to 1.25 times as far as its nearest. A segregation energy is a form's energy less that of the guest's lowest form in the perfect crystal, so a negative one means that the interface binds it. Whether the guest would dissolve or precipitate isn't tested.", "known_errors": "In our tests on 6 cases at interfaces, twice the area moved the lowest segregation energy by 0.04 eV on average (8% of the mean size, and at most 0.11 eV), and the change in the work of separation by 0.07 eV on average (8% of the mean size, and at most 0.18 eV). Harder searches on other potentials found a form over 0.05 eV lower, in the bulk or at the interface, in none of 20 random cases, and on the faces in 4 of 20. None of those tests had a compound wire or SiO2. ", "lab_check": "Too few measurements could be compared to pass or fail our segregation energies at interfaces. Against the only one, a loosely measured enthalpy at Al's interface with Al₂O₃, r²SCAN bound the guest too weakly, by 57% of the measured size.", "clean_interface": {"method": "r²SCAN", "surface_cells_of_wire_and_partner": [15, 16], "angle_between_their_shortest_lattice_vectors_deg": 24.7, "wire_strain_percent": 0, "partner_principal_strains_percent": [3.0, 0.9], "wire_thickness_A": 13.3, "partner_thickness_A": 8.6, "wire_atoms_in_a_full_layer": 15, "wire_atoms_added_at_the_interface": 0, "wires_outer_layers": [{"atoms": 15, "spacing_from_the_partners_first_layer_A": 2.27}], "pairs_across_the_interface": {"Mo-Ru": {"shortest_A": 2.43, "within_3.6_A": {"pairs_per_nm2": 51.3, "mean_A": 2.94}}}, "work_of_separation_J_m2": 4.95, "work_of_parting_one_layer_within_the_wire_J_m2": 5.99, "found_by": "learned potentials' searches over translations and the number of the wire's atoms, with the lowest forms relaxed in r²SCAN. The orientation and termination were chosen, and the interface was kept sharp."}, "in_the_perfect_crystal": [{"form": "interstitial", "r²SCAN": {"nearest_site_of_the_clean_cell_A": 1.58, "guest_to_neighbours_A": {"Mo": [1.94, 1.94, 2.18, 2.18, 2.18, 2.18]}, "guest_Voronoi_volume_A3": 9.2, "largest_move_of_the_host_A": 0.37, "guest_Bader_charge_e": -1.55}}, {"form": "in place of Mo", "r²SCAN": {"site_without_the_guest": {"neighbours": "14 Mo at a mean 2.91 Å", "Voronoi_volume_A3": 15.6}, "guest_off_that_site_A": 1.31, "guest_to_neighbours_A": {"Mo": [2.12, 2.12, 2.12, 2.12, 2.12]}, "guest_Voronoi_volume_A3": 13.0, "largest_move_of_the_host_A": 0.28, "guest_Bader_charge_e": -1.35, "above_the_lowest_eV": 1.39}}], "at_the_interface": [{"form": "interstitial, on the plane", "such_places_per_nm2": 1.9, "r²SCAN": {"nearest_site_of_the_clean_cell_A": 1.72, "guest_to_neighbours_A": {"Ru": [1.97, 2.02, 2.06], "Mo": [2.07, 2.17, 2.34]}, "guest_Voronoi_volume_A3": 9.4, "largest_move_of_the_host_A": 0.26, "guest_Bader_charge_e": -1.13, "segregation_energy_eV": -1.24}}, {"form": "interstitial, on the plane", "such_places_per_nm2": 1.9, "r²SCAN": {"nearest_site_of_the_clean_cell_A": 1.77, "guest_to_neighbours_A": {"Ru": [1.96, 1.98, 2.07], "Mo": [2.07, 2.16, 2.3]}, "guest_Voronoi_volume_A3": 9.4, "largest_move_of_the_host_A": 0.23, "guest_Bader_charge_e": -1.12, "segregation_energy_eV": -1.2}}, {"form": "interstitial, on the plane", "such_places_per_nm2": 1.9, "r²SCAN": {"nearest_site_of_the_clean_cell_A": 1.79, "guest_to_neighbours_A": {"Ru": [1.97, 2.0, 2.07], "Mo": [2.12, 2.13, 2.29]}, "guest_Voronoi_volume_A3": 9.4, "largest_move_of_the_host_A": 0.2, "guest_Bader_charge_e": -1.13, "segregation_energy_eV": -1.14}}, {"form": "interstitial, on the plane", "such_places_per_nm2": 0.95, "r²SCAN": {"nearest_site_of_the_clean_cell_A": 1.63, "guest_to_neighbours_A": {"Ru": [2.0, 2.02, 2.05], "Mo": [2.06, 2.16, 2.5]}, "guest_Voronoi_volume_A3": 9.5, "largest_move_of_the_host_A": 0.43, "guest_Bader_charge_e": -1.12, "segregation_energy_eV": -1.05}}, {"form": "interstitial, 0.1 Å from the plane, towards the Ru", "such_places_per_nm2": 1.9, "r²SCAN": {"nearest_site_of_the_clean_cell_A": 1.66, "guest_to_neighbours_A": {"Ru": [1.94, 1.99, 2.06], "Mo": [2.07, 2.12, 2.48]}, "guest_Voronoi_volume_A3": 9.6, "largest_move_of_the_host_A": 0.36, "guest_Bader_charge_e": -1.08, "segregation_energy_eV": -1.02}}, {"form": "interstitial, on the plane", "such_places_per_nm2": 1.9, "r²SCAN": {"nearest_site_of_the_clean_cell_A": 1.8, "guest_to_neighbours_A": {"Ru": [2.0, 2.08, 2.08], "Mo": [2.05, 2.12, 2.27]}, "guest_Voronoi_volume_A3": 9.4, "largest_move_of_the_host_A": 0.26, "guest_Bader_charge_e": -1.16, "segregation_energy_eV": -0.92}}], "lowest_form": {"segregation_energy_eV": {"r²SCAN": -1.24, "PBEsol": -1.22, "RPBE": -1.06}, "agreement": "The methods agree on the sign. In r²SCAN, PBEsol and RPBE the interface binds the guest. They span 0.18 eV, or 15% of the largest.", "second_code": "On the same structures and the relaxations' k-points, VASP's r²SCAN differs from our DFT code's by -0.004 eV, or 0.3% of the value."}, "cohesion": {"method": "The cell is parted between its two materials by 13 Å of vacuum, with a dipole correction, and relaxed. The change in the work of separation is the guest's energy on the faces less that in its lowest form at the interface (Rice and Wang's measure), so a positive one strengthens it and a negative one embrittles it. This is ideal brittle parting, with no plasticity, and it matters only as far as the guest gathers there. r²SCAN relaxed 2 of the potential's forms on the faces. The two materials stay joined at the cell's second interface.", "lab_check": "This sort missed its lab check, of the sign of a guest's effect on adhesion. With the guest in the lowest form that counted on either face, r²SCAN (in some cases r²SCAN+rVV10) had the right sign in 12 of 13 cases where it lowers a measured adhesion, and in 6 of 11 where it raises one (3 of 11 before we found values on oxides' faces unsound, and stopped counting them). With the guest kept on the wire's face those were 9 of 13 and 9 of 11. Most of the measurements are loose, and a bare face can be far more reactive than a real one.", "with_the_guest_on_the_face_of_the_wire": {"form": "added, 0.4 Å beyond the outermost plane of the face of Mo", "r²SCAN": {"guest_to_neighbours_A": {"Mo": [1.99, 1.99, 2.2, 2.2, 2.46]}, "largest_move_of_the_host_A": 0.39, "guest_Bader_charge_e": -1.41, "change_in_work_function_eV": 0.08, "segregation_energy_eV": -1.7}, "change_in_work_of_separation_eV_per_guest": {"r²SCAN": -0.45, "PBEsol": -0.36, "RPBE": -0.49}, "at_this_coverage": {"r²SCAN": {"J_m2": -0.07, "percent_of_the_clean_work": -1.4}}, "agreement": "The methods agree on the sign. In r²SCAN, PBEsol and RPBE it lowers the work of separation of the interface. They span 0.13 eV, or 27% of the largest."}, "with_the_guest_on_the_face_of_the_other_material": {"form": "added, 0.9 Å beyond the outermost plane of the face of Ru", "r²SCAN": {"guest_to_neighbours_A": {"Ru": [1.92, 1.92, 1.92]}, "largest_move_of_the_host_A": 0.13, "guest_Bader_charge_e": -0.69, "change_in_work_function_eV": 0.14, "segregation_energy_eV": -1.63}, "change_in_work_of_separation_eV_per_guest": {"r²SCAN": -0.38, "PBEsol": -0.23, "RPBE": -0.36}, "at_this_coverage": {"r²SCAN": {"J_m2": -0.06, "percent_of_the_clean_work": -1.2}}, "agreement": "The methods agree on the sign. In r²SCAN, PBEsol and RPBE it lowers the work of this parting, which isn't the easiest. They span 0.15 eV, or 39% of the largest."}}, "structure": {"about": "The lowest form at the interface, relaxed in r²SCAN, in Å, from the guest outwards. The interface is normal to z.", "cell": [[-5.457, -7.718, 0.0], [11.824, -2.573, 0.0], [-0.055, -0.078, 21.991]], "atoms": "C 0.00 0.00 0.00; Ru -0.91 -1.26 1.20; Ru 1.72 -0.02 1.05; Ru -0.68 1.64 1.05; Mo 0.63 1.43 -1.36; Mo -1.27 -1.12 -1.35; Mo 1.53 -1.22 -1.27; Mo -2.16 1.47 -1.26; Ru 0.07 0.19 3.18; Ru 1.36 -2.78 1.05; Ru -3.17 0.40 0.93; Ru 1.79 2.73 0.94; Mo -0.32 0.12 -3.53; Mo 3.29 1.42 -1.25; Mo -0.27 -3.68 -1.24; Mo -0.26 3.90 -1.27; Ru -2.48 -0.97 3.18; Ru -0.20 -2.66 3.19; Ru 2.27 -1.47 3.16; Ru -3.37 -2.27 1.04; Mo 2.42 0.11 -3.49; Ru -1.19 -3.95 1.04; Ru -2.25 1.72 3.19; Ru 2.58 1.30 3.14; Ru 0.25 2.91 3.14; Mo -3.94 -1.17 -1.28; Ru 3.79 -1.76 1.03; Mo 0.60 -2.46 -3.49; Ru -2.95 3.10 1.07; Ru 4.21 1.04 1.04; Ru -0.50 4.42 1.09; Mo -1.23 2.69 -3.50; Mo 4.29 -1.08 -1.26; Mo 2.41 -3.75 -1.22; Mo -3.06 0.12 -3.50; Mo 1.52 2.70 -3.53; Mo -2.14 -2.46 -3.51; Mo -3.00 -3.71 -1.25; Mo -4.84 1.36 -1.25; Mo -3.02 4.03 -1.23; Mo 3.33 -2.46 -3.47; Ru -0.85 -1.11 5.24; Ru 1.69 0.00 5.21; Ru -0.66 1.62 5.24; Ru -2.72 -3.73 3.19; Ru 2.10 -4.17 3.18; Ru -5.58 -0.64 1.00; Ru -4.72 0.67 3.15; Ru 4.78 -0.39 3.14; Ru -2.03 4.46 3.17; Ru 3.68 -4.41 1.04; Mo -3.95 2.69 -3.48; Mo 0.59 1.39 -5.73; Mo -1.24 -1.19 -5.72; Mo 1.50 -1.19 -5.71; Ru 1.37 -2.76 5.26; Mo 4.24 2.69 -3.48; Ru -3.16 0.45 5.24; Ru 1.83 2.71 5.23; Ru -4.94 -2.07 3.14; Mo 5.14 0.11 -3.49; Mo -2.15 1.39 -5.72; Mo 6.03 1.36 -1.27; Ru 4.60 -3.11 3.15; Ru 5.06 2.39 3.13; Ru 6.33 -0.44 1.05; Mo -4.86 -2.46 -3.49; Ru -3.35 -2.28 5.25; Ru -1.13 -3.91 5.25; Ru 3.87 -1.67 5.21; Mo -5.77 0.11 -3.47; Mo 3.32 1.38 -5.71; Ru 4.16 1.10 5.23; Ru -2.94 3.17 5.25; Ru -0.40 4.37 5.24; Mo -0.32 -3.76 -5.70; Mo -6.70 -1.19 -1.22; Mo -0.33 3.96 -5.71; Mo -3.97 -1.18 -5.71; Ru 6.67 2.29 0.95; Mo 4.23 -1.18 -5.70; Mo 2.41 -3.76 -5.70; Ru 0.17 0.24 7.30; Mo -3.05 -3.76 -5.72; Mo -3.06 3.97 -5.70; Mo -4.88 1.39 -5.71; Ru -5.65 -0.60 5.20; Ru -0.31 -2.55 7.33; Ru 3.69 -4.39 5.24; Ru -2.39 -1.01 7.34; Ru 2.31 -1.47 7.34; Ru 0.22 2.94 7.34; Ru -2.25 1.72 7.42; Mo -0.34 0.09 -7.94; Ru 2.64 1.31 7.39; Ru 7.30 0.81 3.14; Mo 6.96 2.69 -3.47; Ru 6.39 -0.48 5.23; Mo 2.40 0.09 -7.93; Mo 0.58 -2.48 -7.93; Mo 6.04 1.39 -5.70; Mo -1.25 2.66 -7.93; Mo 1.48 2.66 -7.93; Mo -3.07 0.09 -7.93; Mo -2.15 -2.49 -7.93; Mo -7.59 -2.46 -3.47; Ru 4.76 -0.41 7.29; Ru -2.71 -3.74 7.42; Ru 6.66 2.27 5.20; Ru -1.93 4.39 7.33; Ru 2.15 -4.11 7.46; Ru -4.73 0.73 7.39; Mo -6.69 -1.19 -5.70; Mo 3.31 -2.48 -7.93; Ru -4.92 -1.95 7.30; Ru 4.58 -3.07 7.34; Ru 5.10 2.41 7.32; Mo -3.97 2.66 -7.93; Mo 4.21 2.66 -7.93; Mo 5.12 0.09 -7.93; Mo -0.50 -0.07 9.61; Mo -4.89 -2.49 -7.94; Mo -5.80 0.09 -7.93; Mo 2.29 -0.02 9.59; Mo 0.58 -2.58 9.62; Mo 1.43 2.55 9.60; Mo -1.31 2.58 9.64; Mo -3.16 0.00 9.60; Mo -2.21 -2.57 9.64; Mo 0.56 1.35 -10.16; Mo -1.26 -1.21 -10.14; Mo 1.47 -1.20 -10.16; Ru 7.31 0.85 7.32; Mo -2.17 1.36 -10.15; Mo 3.25 -2.55 9.63; Mo -4.03 2.54 9.63; Mo 3.29 1.36 -10.16; Mo 4.11 2.57 9.63; Mo -0.34 -3.78 -10.14; Mo 6.94 2.66 -7.92; Mo -0.35 3.93 -10.14; Mo 5.11 0.08 9.63; Mo -3.99 -1.22 -10.16; Mo 4.21 -1.20 -10.16; Mo 2.39 -3.77 -10.14; Mo 2.38 3.93 -10.15; Mo -4.99 -2.68 9.61; Mo -5.87 -0.04 9.59; Mo -7.61 -2.48 -7.93; Mo -3.08 3.94 -10.14; Mo -4.89 1.36 -10.16; Mo 6.03 1.37 -10.13; Mo 6.84 2.53 9.62; Mo -6.71 -1.21 -10.16; Mo -7.72 -2.50 9.62"}, "run_times": ["relaxations with the learned potential PET-MAD, which propose the guest's sites, 3 runs (128 to 154 atoms): 87 to 358 s each on 16 vCPUs (AMD EPYC).", "r²SCAN relaxation in our DFT code, 13 runs (128 to 155 atoms): 138 to 1,055 s each on 8 vCPUs (AMD EPYC, Intel Xeon).", "r²SCAN single point, with a search for lower electronic states, in our DFT code, 8 runs (128 to 155 atoms): 340 to 2,790 s each on 16 vCPUs (AMD EPYC, Intel Xeon).", "r²SCAN single point, with a search for lower electronic states, in our DFT code, 4 runs (128 to 155 atoms): 32 to 105 s each on one H100.", "PBEsol stresses of the perfect crystal, for its lattice, in our DFT code (1 atoms): 5 s on 16 vCPUs (AMD EPYC).", "PBEsol single point, with a search for lower electronic states, in our DFT code, 4 runs (128 to 154 atoms): 23 to 36 s each on one H200.", "RPBE stresses of the perfect crystal, for its lattice, in our DFT code (1 atoms): 4 s on 16 vCPUs (AMD EPYC).", "RPBE single point, with a search for lower electronic states, in our DFT code, 4 runs (128 to 154 atoms): 21 to 38 s each on one H200.", "PBEsol single point, with a search for lower electronic states, in our DFT code (155 atoms): 1,082 s on 16 vCPUs (Intel Xeon).", "RPBE single point, with a search for lower electronic states, in our DFT code (155 atoms): 1,602 s on 16 vCPUs (AMD EPYC 9755).", "r²SCAN relaxation in our DFT code (154 atoms): 15 s on one H200.", "r²SCAN relaxation in our DFT code, 3 runs (154 to 155 atoms): 479 to 997 s each on 16 vCPUs (AMD EPYC, Intel Xeon).", "r²SCAN single point, with a search for lower electronic states, in our DFT code (154 atoms): 91 s on one H200.", "r²SCAN single point, with a search for lower electronic states, in our DFT code, in which at least one calculation stopped for want of memory, 2 runs: 150 to 193 s each on 16 vCPUs (AMD EPYC).", "PBEsol single point, with a search for lower electronic states, in our DFT code, 2 runs (155 atoms): 39 to 53 s each on one H100.", "RPBE single point, with a search for lower electronic states, in our DFT code, 2 runs (155 atoms): 44 to 52 s each on one H100."]}